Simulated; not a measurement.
{"formula": "LiZr3In4", "space_group": "P4/mmm", "property": "plasma frequency and Fermi velocity", "method": {"name": "r²SCAN", "program": "The DFT code and BoltzTraP2 26.3.1", "known_error": "In our tests on 28 metals, its plasma frequencies missed the measured ones by 13% in the median and were mostly too high, most of all in the magnets Fe and FeSn, at 1.7 and 2.6 times the measured."}, "notes": ["BoltzTraP2 interpolated the bands from 132 irreducible k-points. The sums over the Fermi surface are at 300 K, without spin–orbit coupling. The plasma frequency is Drude's, unscreened. All electrons are taken to have one mean free path λ, which isn't calculated. Correlations that make electrons heavier are left out."], "structure": {"cell": {"a": 3.217, "c": 16.198}, "sites": [["Li", "1a", 0, 0, 0], ["Zr", "1b", 0, 0, 0.5], ["Zr", "2g", 0, 0, 0.2347], ["In", "2h", 0.5, 0.5, 0.1041], ["In", "2h", 0.5, 0.5, 0.3675]], "relaxed_in": "r²SCAN", "starting_structure": "a calculated one from the Alexandria database"}, "values": {"plasma_frequency_eV": 4.49, "rms_fermi_velocity_1e5_m_per_s": 5.75, "resistivity_times_mean_free_path_1e-16_ohm_m2": 14.7, "lowest_plasma_frequency_eV": 3.05, "highest_plasma_frequency_eV": 5.06, "resistivity_times_mean_free_path_along_best_axis_1e-16_ohm_m2": 11.7, "resistivity_times_mean_free_path_along_worst_axis_1e-16_ohm_m2": 30.8}, "ground_state": {"method": "r²SCAN", "program": "dft", "energy_above_hull_meV_per_atom": 4, "magnetic_order": "none"}, "notes_on_the_results": {"notes": ["The plasma frequency is 5.06 eV in the ab plane and 3.05 along c, with a root mean square of 4.49. On their own k-mesh, these sums have 0.49 states per eV and atom at the Fermi level.", "The resistivity times λ is 11.7 × 10⁻¹⁶ Ω m² in the ab plane and 30.8 along c, with a harmonic mean of 14.7."]}, "run_times": {"this_property": ["r²SCAN single point with band energies, 2 runs (8 atoms, 288 k-points): 15 s (bands at 56 k-points) and 23 s (bands at 132 k-points) on 4 vCPUs (Intel Xeon).", "r²SCAN single point with band energies (8 atoms, 288 k-points, bands at 320 k-points): 17 s on 16 vCPUs (Intel Xeon).", "BoltzTraP2, band interpolation and Boltzmann transport, 2 runs (8 atoms): 5 s (6 bands, 56 irreducible k-points) and 7 s (7 bands, 132 irreducible k-points) on 4 vCPUs (AMD EPYC).", "Together these used 7.9 vCPU-minutes."]}}